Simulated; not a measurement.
{"formula": "SbSiTe3", "space_group": "R-3", "property": "Seebeck coefficient against doping and temperature", "of": {"carriers": "holes"}, "method": {"name": "Boltzmann equation at a constant relaxation time, on r²SCAN's bands with spin–orbit coupling and without rVV10", "program": "The DFT code and BoltzTraP2 26.3.1", "known_error": "In our tests on 18 doped crystals with gaps under 1 eV in r²SCAN, it missed 76 measured coefficients by 24 μV/K in the median, and nine in ten by under 100."}, "notes": ["BoltzTraP2 interpolated the bands from 210 k-points that symmetry leaves distinct, and misses further points near the edges by about 2 meV.", "The undoped values hang on the gap, and the coefficient above all on the assumption that electrons and holes have the same relaxation time. At 300 K they hold only for a perfect crystal, since a real one's defects can outnumber so few carriers. At 300 K the coefficient can be tens of μV/K off, since the sums count no state over 18 kT from the Fermi level.", "Each mass is that of one parabolic band with as many holes and the same conductivity or Seebeck coefficient. Those are of the holes alone, and count the undoped crystal's own among them.", "The values without an axis are for grains of all orientations side by side.", "While one sign of carrier conducts, the coefficient depends on how the relaxation time changes with energy, and not on its length. The second set of values has scattering in proportion to the density of states, which in doped crystals missed measurements by more, nearly always falling short, and sometimes had the wrong sign.", "The highest power factor is sought among the dopings of 10¹⁷ to 10²¹ per cm³ that give the coefficient the carriers' own sign, and leave the Fermi level within 0.5 eV of the gap.", "Doping only moves the Fermi level in the static crystal's bands, which is crude at 10²¹ per cm³. Phonon drag and polarons are left out, and whether the crystal can be so doped or so heated isn't calculated.", "The remaining notes are on the crystal's structure and ground state.", "Without spin–orbit coupling, a narrow gap in r²SCAN+rVV10 of a compound of Sb, Te, Hg or Tl can be too wide as well as too narrow.", "With spin–orbit coupling a gap in r²SCAN+rVV10 is usually too narrow, so it needn't be nearer the real one than the gap without."], "caution": "Some of these results are doubtful; see the notes after them.", "values": {"net_doping_per_cm3": [1e+18, 1e+19, 1e+20, 1e+21], "seebeck_coefficient_microvolt_per_K": {"300 K": [463, 274, 118, 33], "600 K": [512, 375, 192, 62], "900 K": [36, 372, 240, 84]}, "seebeck_coefficient_with_scattering_by_density_of_states_microvolt_per_K": {"300 K": [372, 192, 77, 4], "600 K": [211, 299, 136, 14], "900 K": [-221, 161, 175, 29]}, "seebeck_coefficient_by_axis_microvolt_per_K": {"a": {"300 K": [490, 300, 132, 36], "600 K": [500, 395, 205, 67], "900 K": [-44, 366, 253, 91]}, "c": {"300 K": [439, 249, 98, 25], "600 K": [531, 348, 168, 47], "900 K": [285, 384, 216, 65]}}, "conductivity_over_relaxation_time_1e18_per_ohm_m_s": {"300 K": [0.051, 0.51, 5.1, 45], "600 K": [0.054, 0.5, 5.0, 43], "900 K": [0.24, 0.53, 4.8, 40]}, "conductivity_over_relaxation_time_by_axis_1e18_per_ohm_m_s": {"a": {"300 K": [0.037, 0.37, 4.5, 48], "600 K": [0.048, 0.44, 4.7, 47], "900 K": [0.27, 0.52, 4.7, 44]}, "c": {"300 K": [0.081, 0.78, 6.2, 38], "600 K": [0.065, 0.63, 5.6, 36], "900 K": [0.17, 0.56, 5.0, 33]}}, "undoped_seebeck_coefficient_microvolt_per_K": {"300 K": -492, "600 K": -193, "900 K": -73}, "undoped_seebeck_coefficient_with_scattering_by_density_of_states_microvolt_per_K": {"300 K": -834, "600 K": -414, "900 K": -250}, "undoped_seebeck_coefficient_by_axis_microvolt_per_K": {"a": {"300 K": -696, "600 K": -304, "900 K": -146}, "c": {"300 K": 382, "600 K": 300, "900 K": 202}}, "undoped_conductivity_over_relaxation_time_1e18_per_ohm_m_s": {"300 K": 5.7e-05, "600 K": 0.024, "900 K": 0.24}, "undoped_conductivity_over_relaxation_time_by_axis_1e18_per_ohm_m_s": {"a": {"300 K": 6.9e-05, "600 K": 0.029, "900 K": 0.29}, "c": {"300 K": 3.2e-05, "600 K": 0.013, "900 K": 0.15}}, "undoped_carriers_of_each_sign_per_cm3": {"300 K": 250000000000000.0, "600 K": 1.4e+17, "900 K": 2e+18}, "fermi_level_below_the_valence_band_top_eV": {"300 K": [-0.07, 0.0, 0.1, 0.37], "600 K": [-0.2, -0.08, 0.07, 0.36], "900 K": [-0.28, -0.17, 0.02, 0.34]}, "conductivity_mass_in_electron_masses": {"300 K": [0.55, 0.55, 0.56, 0.63], "600 K": [0.56, 0.56, 0.56, 0.65], "900 K": [0.58, 0.58, 0.59, 0.7]}, "seebeck_mass_in_electron_masses": {"300 K": [0.79, 0.82, 0.95, 1.1], "600 K": [0.92, 0.93, 0.96, 1.1], "900 K": [0.96, 0.96, 0.97, 0.97]}, "highest_power_factor_over_relaxation_time_1e10_W_per_m_K2_s": {"300 K": 7.1, "600 K": 20, "900 K": 35}, "doping_at_that_power_factor_per_cm3": {"300 K": 1e+20, "600 K": 2e+20, "900 K": 4e+20}, "seebeck_coefficient_at_that_power_factor_microvolt_per_K": {"300 K": 110, "600 K": 131, "900 K": 144}, "gap_of_these_bands_eV": 0.51}, "structure": {"cell": {"a": 7.204, "c": 21.642}, "sites": [["Sb", "6c", 0, 0, 0.1666], ["Si", "6c", 0, 0, 0.4468], ["Te", "18f", -0.0001, 0.3321, 0.5904]], "relaxed_in": "r²SCAN+rVV10", "starting_structure": "a calculated one from the Open Quantum Materials Database"}, "ground_state": {"method": "r²SCAN+rVV10", "program": "dft", "energy_above_hull_meV_per_atom": 0, "magnetic_order": "none"}, "notes_on_the_results": {"notes": ["The undoped crystal's own electrons and holes change the coefficient by 10 μV/K or more up to 10¹⁸ per cm³ at 600 K and up to 10¹⁹ at 900 K, and the second set's often at heavier doping and lower temperature too. Those values hang on the gap, and on giving electrons and holes the same relaxation time. r²SCAN usually makes a gap too narrow. HSE06 gives these bands a gap of 0.66 eV.", "The bands have a gap of 0.51 eV, against a gap of 0.73 eV without spin–orbit coupling.", "Within 0.3 eV of their top, the valence bands have maxima at the zone-boundary point k = (0, 0, 1.5) (one valley). Here k is in the reciprocal axes of the conventional cell. Valleys with a barrier of under 15 meV between them count as one."]}, "run_times": {"this_property": ["r²SCAN single point, 2 runs (10 atoms): 11 s (32 k-points) and 14 s (5×5×5 k-mesh) on 4 vCPUs (Intel Xeon).", "r²SCAN single point with band energies, 4 runs (10 atoms, 81 k-points): from 13 s (bands at 38 k-points) to 41 s (bands at 90 k-points) on 4 vCPUs (Intel Xeon), summing to 91 s.", "r²SCAN+SOC single point with band energies, 4 runs (10 atoms, 4×4×4 k-mesh): from 11 s (bands at 8 k-points) to 42 s (bands at 125 k-points) on 16 vCPUs (AMD EPYC), summing to 97 s.", "BoltzTraP2, band interpolation and Boltzmann transport (10 atoms, 8 bands, 210 irreducible k-points): 7 s on 4 vCPUs (AMD EPYC).", "BoltzTraP2, band interpolation and search for valleys (10 atoms, 8 bands, 210 irreducible k-points): 4 s on 4 vCPUs (AMD EPYC).", "Together these used 34 vCPU-minutes."]}}